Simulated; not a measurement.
{"formula": "Na2S5", "space_group": "Pnma", "property": "band gap under pressure", "method": {"name": "r²SCAN, from cells of slightly less and more volume with the shape and atoms relaxed, at 0 K", "program": "dft", "known_error": "In our tests of r²SCAN on nine mostly stiff crystals without moments, the gap's dE/d ln V was on average 1.0 eV from the measured one and its dE/dP 7 meV per GPa, though a soft crystal's error per GPa can be many times that."}, "notes": ["The remaining notes are on the crystal's structure and ground state.", "The gap in r²SCAN is typically 20 to 30% too narrow, by our tests."], "caution": "Some of these results are doubtful; see the notes after them.", "values": {"gap_slope_with_pressure_meV_per_GPa": -23.6, "gap_slope_with_log_volume_eV": 0.46, "least_direct_gap_slope_with_log_volume_eV": 0.41, "hydrostatic_bulk_modulus_GPa": 19.7}, "structure": {"cell": {"a": 7.689, "b": 14.558, "c": 5.806}, "sites": [["Na", "4a", 0, 0, 0], ["Na", "4c", 0.0542, 0.25, 0.2085], ["S", "4c", 0.3591, 0.25, 0.7252], ["S", "8d", 0.0424, 0.6342, 0.3877], ["S", "8d", 0.2031, 0.6027, 0.6617]], "relaxed_in": "r²SCAN", "starting_structure": "a measured one from the Crystallography Open Database"}, "ground_state": {"method": "r²SCAN", "program": "dft", "energy_above_hull_meV_per_atom": 0, "band_gap_eV": 2.0, "magnetic_order": "none"}, "notes_on_the_results": {"notes": ["With 2% less and more volume (steps of 0.02 in ln V), and the shape and atoms relaxed, the pressure changes by +0.42 and −0.37 GPa, which is a bulk modulus of 19.7 GPa. Each 1% of volume changes a by 0.39%, b by 0.30% and c by 0.31%.", "The r²SCAN gap changes by −9 meV when squeezed and by +10 meV when stretched, so dE/d ln V is 0.46 eV and dE/dP is −23.6 meV per GPa.", "The least direct gap changes by −8 meV when squeezed and by +9 meV when stretched, so its dE/d ln V is 0.41 eV and its dE/dP is −20.9 meV per GPa.", "A slope of under 1 eV in the volume is within the method's error, so even its sign is unsure."]}, "run_times": {"this_property": ["r²SCAN relaxation in a fixed cell, 6 runs (28 atoms, 60 k-points): from 12 s (3 steps) to 30 s (6 steps) on 16 vCPUs (AMD EPYC), summing to 2.1 min.", "r²SCAN single point with band energies, 3 runs (28 atoms, 18 k-points, bands at 32 k-points): 10 to 14 s each on 16 vCPUs (AMD EPYC), summing to 36 s.", "Together these used 43 vCPU-minutes."]}}